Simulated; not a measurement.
{"formula": "InPaGe2O8", "space_group": "I-4m2", "property": "effective masses", "method": {"name": "r²SCAN without spin–orbit coupling or phonons, as the bare bands' conductivity masses, averaged over each edge's carriers at 300 K", "program": "The DFT code and BoltzTraP2 26.3.1"}, "notes": ["A carrier's mass is the harmonic mean over directions.", "The distance to the next band is the least at one k-point, among the states within 0.1 eV of the edge.", "In reality an actinide's 5f bands are much changed by spin–orbit coupling and by correlation, which are left out, so the figures for any edge that is made of them are only a rough guide.", "Coordinates of k are in the reciprocal axes of the conventional cell.", "The remaining notes are on the crystal's structure and ground state.", "Few compounds of Pa have been made, so a missing competing phase is likelier than usual.", "Where empty 5f levels set the gap, that in r²SCAN can be far narrower than a hybrid functional's, and we haven't tested it against measurement.", "With spin–orbit coupling a gap in r²SCAN is usually too narrow, so it needn't be nearer the real one than the gap without."], "caution": "Some of these results are doubtful; see the notes after them.", "values": {"electron_mass_mₑ": 4.1, "electron_masses_by_direction_mₑ": {"in the ab plane": 3.0, "along c": 17}, "electron_density_of_states_mass_mₑ": 5.2, "effective_density_of_conduction_states_at_300_K_per_cm3": 3e+20, "conduction_bottom_at": "zone-boundary point k = (1, 0, 0)", "distance_to_the_next_conduction_band_eV": 0.11, "hole_mass_mₑ": 2.5, "hole_masses_by_direction_mₑ": {"in the ab plane": 2.2, "along c": 3.7}, "hole_density_of_states_mass_mₑ": 7.3, "effective_density_of_valence_states_at_300_K_per_cm3": 4.9e+20, "valence_top_at": "zone-boundary point k = (0.5, 0, 0.5)", "distance_to_the_next_valence_band_eV": 0.02}, "structure": {"cell": {"a": 6.887, "c": 6.442}, "sites": [["In", "2a", 0, 0, 0], ["Pa", "2c", 0, 0.5, 0.25], ["Ge", "2b", 0, 0, 0.5], ["Ge", "2d", 0, 0.5, 0.75], ["O", "8i", 0.1872, 0, 0.6821], ["O", "8i", 0.3133, 0, 0.0635]], "relaxed_in": "r²SCAN", "starting_structure": "a calculated one from the Alexandria database"}, "ground_state": {"method": "r²SCAN", "program": "dft", "energy_above_hull_meV_per_atom": 47, "magnetic_order": "none"}, "notes_on_the_results": {"notes": ["HSE06 puts the conduction bottom at Γ, so the electrons' masses may differ from these."], "on_the_method": {"known_error": "We have no test on bands as narrow as its electrons', whose masses depend strongly on the functional, and whose real carriers often hop as small polarons."}}, "run_times": {"this_property": ["r²SCAN single point with band energies (12 atoms, 4×4×4 k-mesh, bands at 40 k-points): 13 s on 4 vCPUs (Intel Xeon).", "r²SCAN single point with band energies, 4 runs (12 atoms, 4×4×4 k-mesh): from 14 s (bands at 239 k-points) to 30 s (bands at 320 k-points) on 16 vCPUs (Intel Xeon), summing to 85 s.", "BoltzTraP2, band interpolation and Boltzmann transport (12 atoms, 11 bands, 495 irreducible k-points): 11 s on 4 vCPUs (Intel Xeon).", "Together these used 24 vCPU-minutes."]}}